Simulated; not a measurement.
{"formula": "Na3AgHf2Se6", "space_group": "C2/m", "property": "band gap", "method": {"name": "HSE06, without phonons or spin–orbit coupling, but for the values that name the coupling", "program": "dft", "known_error": "In our tests on nine compounds of Cu with an early transition metal, HSE06 was usually too wide, by 0.3 eV on average, and in two such oxides of Ag it was within 0.25."}, "notes": ["The change that spin–orbit coupling makes to the gap is from HSE06 made self-consistent with it.", "Coordinates of k are in the reciprocal axes of the conventional cell."], "values": {"band_gap_eV": 2.04, "gap_type": "direct", "valence_top_at": "zone-boundary point k = (0, 1, 0)", "conduction_bottom_at": "zone-boundary point k = (0, 1, 0)", "least_direct_gap_eV": 2.04, "band_gap_with_spin_orbit_eV": 2.02, "least_direct_gap_with_spin_orbit_eV": 2.02}, "structure": {"cell": {"a": 6.869, "b": 11.91, "c": 7.239, "beta": 108.56}, "sites": [["Na", "2a", 0, 0, 0], ["Na", "4g", 0, 0.3434, 0], ["Ag", "2d", 0, 0.5, 0.5], ["Hf", "4h", 0, 0.1688, 0.5], ["Se", "4i", 0.2169, 0, 0.7207], ["Se", "8j", 0.2453, 0.1792, 0.276]], "relaxed_in": "r²SCAN", "starting_structure": "a calculated one from the Alexandria database"}, "ground_state": {"method": "r²SCAN", "program": "dft", "energy_above_hull_meV_per_atom": 19, "band_gap_eV": 1.54, "band_gap_with_spin_orbit_eV": 1.52, "magnetic_order": "none"}, "run_times": {"this_property": ["HSE06 single point with band energies, 2 runs (12 atoms): 18 s (18 k-points, bands at 1 k-point) and 49 s (36 k-points, bands at 5 k-points) on 16 vCPUs (Intel Xeon).", "HSE06+SOC single point with band energies (12 atoms, 18 k-points, bands at 1 k-point): 1.9 min on 32 vCPUs (Intel Xeon).", "Together these used 79 vCPU-minutes."]}}